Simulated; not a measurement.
{"material": "amorphous SiO₂/largely crystalline HfO₂ with an oxide layer of 50% Al and 50% La", "family": "dipole layers between amorphous silica and largely crystalline hafnia", "design": {"dopant": "Al", "codopant": "La", "share": 50}, "added_cations_1e14_per_cm2": {"Al": 3.63, "La": 3.63}, "method": "Learned potentials made this structure. NEP89 quenched the two films, and PET-MAD relaxed them, and then, with every mass set to 25 u, melted the middle of the stack at 5000 K, held it at 3200 K for 4.5 ps, cooled it to 1400 K in 9 ps and then to 100 K, and relaxed it. r²SCAN at 500 eV (PAW, Γ point, dipole correction) then relaxed it for up to 12 steps, towards 0.12 eV/Å. Atoms tagged 0 stayed where the potentials put them, and those tagged 2 moved as one body. The undoped stacks' and crystalline oxides' values were calculated beforehand in the DFT code, with the same PAW files. A threshold shift is the vacuum step of a blank, which is the same stack with a layer of HfO₂, less this stack's.", "check_against_measurements": "This method missed its check: for six elements, differences between mean shifts were 0.32 V off, where 0.25 was allowed and predicting no change gives 0.44. That supports a large change's direction, and not its size. The other quantities are unchecked. Measured with Al alone, in other stacks: +40 mV for each 10¹⁴/cm² (Suarez-Segovia et al., IEEE Electron Device Letters), and +0.12 V for 0.56 nm of its oxide (Zheng et al., IEEE Transactions on Electron Devices, 2022).", "limits": "There is no silicon channel, gate metal or fixed charge, and the layer was put at the interface by hand. The potentials have no explicit long-range electrostatics. PET-MAD's energies favour large dipoles more than r²SCAN's do, so it probably exaggerates differences between layers. The slab's free faces can set its gap. The melt's height is fixed by an assumed volume for each oxide, which the added thickness mostly repeats.", "note": "This is one small glass. Its step scatters from glass to glass by 0.6 to 1.2 V, depending on the layer, so only the mean of many is a prediction. A state's shares are as the DFT code divides it among the atoms, and another division would give other shares.", "zero_of_the_shifts": "The blank only adds HfO₂ to HfO₂, which should shift nothing, yet its vacuum step lies 0.26 ± 0.05 V from that of the stack with no layer, for an unknown cause. So the zero of these shifts is unsure by about that much, and those from the blank were mostly more negative than the measured ones.", "threshold_shift_of_all_cells_V": {"mean": -0.405, "standard_error": 0.08, "cells": 128, "mean_from_the_stack_with_no_layer": -0.14}, "r2SCAN": {"vacuum_step_hafnia_less_silica_eV": -0.347, "slab_gap_eV": 4.128, "highest_filled_state_shares": {"O": 0.94, "Si": 0.0, "Hf": 0.01, "La": 0.02, "Al": 0.02}, "lowest_empty_state_shares": {"O": 0.63, "Si": 0.11, "Hf": 0.08, "La": 0.17, "Al": 0.01}, "threshold_shift_V": -1.036, "largest_force_left_eV_per_angstrom": 0.074, "dopants": {"Al": {"effective_coordination_number": 4.28, "oxygen_bond_angstrom": 1.803, "share_of_its_oxygens_on_Si": 0.19, "share_of_its_oxygens_on_Hf": 0.62}, "La": {"effective_coordination_number": 5.3, "oxygen_bond_angstrom": 2.429, "share_of_its_oxygens_on_Si": 0.37, "share_of_its_oxygens_on_Hf": 0.53}}, "Si_O_Si_bridges": 43, "oxygens_on_one_Si": 10, "O_O_bonds": 0}, "structure_from_the_learned_potentials": {"cell_angstrom": [10.5, 10.5, 29.0], "elements": "O O O O O O O O Si O Si O O O Si O Si O O Si O Si O O Si Si Si O O O Si O O O Si O Si O O O Si O O O O O O O O Si Si Si Si O Si O O O O Si O O Si O Si O Si O O O Si Si Hf O O Hf Hf O O O O Hf O O O O O Hf O Hf O O O O Hf O O Hf O Hf O Hf O O O O O O Hf O O O O Hf Hf Hf O Hf O O Hf O O O Hf O Hf O O O Hf Hf O O Hf O Hf O O O Hf O Hf O La O La La Al O O O O O O O Al Al O O O O Al La", "tags": "00101010110110110010100000011110010101010110100010100010111100111010101121212222121221211112112121121212221122221211212211212212212211211112121111111111111111111111", "positions_angstrom": [[5.346, 7.885, 5.656], [6.791, 5.822, 6.057], [5.827, 0.287, 10.139], [0.037, 2.566, 6.872], [7.447, 7.282, 15.322], [3.437, 4.273, 8.291], [6.455, 6.481, 12.196], [1.665, 0.792, 5.904], [3.72, 8.961, 11.317], [8.397, 0.09, 10.649], [1.586, 2.216, 6.666], [7.391, 5.114, 10.182], [10.434, 9.078, 10.924], [2.336, 8.826, 7.402], [7.308, 0.887, 9.677], [1.802, 3.497, 10.13], [7.77, 0.373, 6.505], [4.191, 5.452, 6.032], [8.757, 5.034, 12.492], [1.474, 7.513, 7.879], [5.252, 1.735, 12.337], [8.383, 5.905, 6.326], [7.542, 0.557, 8.1], [5.347, 9.317, 7.852], [9.937, 8.491, 6.116], [5.214, 8.133, 8.967], [2.143, 9.734, 6.041], [9.945, 4.671, 9.929], [5.087, 8.66, 12.191], [3.9, 8.358, 9.845], [9.121, 9.588, 11.686], [5.153, 6.782, 8.052], [8.458, 3.424, 8.191], [10.202, 2.337, 11.297], [2.932, 2.97, 9.106], [3.531, 0.075, 11.346], [5.375, 6.476, 6.455], [0.81, 6.137, 18.23], [8.534, 5.994, 7.951], [2.343, 8.3, 11.842], [9.028, 3.075, 6.693], [6.485, 3.949, 12.491], [0.194, 6.734, 11.774], [8.937, 9.77, 6.206], [10.325, 6.094, 14.325], [9.098, 7.178, 5.579], [3.725, 9.862, 5.6], [1.899, 6.135, 7.099], [7.36, 2.332, 10.332], [8.52, 4.809, 9.062], [6.489, 7.99, 11.633], [2.922, 4.879, 6.86], [5.168, 9.394, 6.224], [10.449, 7.977, 7.57], [4.303, 0.84, 17.666], [0.84, 8.941, 5.337], [6.454, 8.026, 10.011], [1.144, 9.06, 14.668], [7.933, 8.547, 12.107], [0.393, 3.677, 10.806], [6.382, 10.398, 5.791], [2.355, 1.893, 8.052], [1.022, 7.872, 10.955], [4.111, 2.296, 9.971], [5.13, 3.206, 13.095], [8.192, 1.866, 5.997], [4.697, 1.151, 10.915], [2.261, 3.598, 6.068], [1.47, 7.338, 9.503], [8.988, 4.465, 5.842], [10.276, 5.648, 12.804], [7.262, 5.175, 11.78], [3.686, 2.498, 23.238], [8.127, 2.767, 14.712], [2.397, 4.251, 23.608], [4.829, 7.892, 17.782], [1.021, 4.25, 22.138], [10.398, 9.501, 21.841], [7.678, 5.994, 21.647], [7.673, 9.495, 21.647], [4.412, 2.029, 18.791], [3.683, 9.498, 23.239], [6.897, 8.801, 17.649], [5.152, 5.999, 21.84], [4.837, 7.748, 23.659], [6.443, 4.267, 19.929], [2.424, 9.499, 21.655], [4.706, 4.458, 18.147], [1.196, 4.224, 19.966], [10.308, 4.233, 18.383], [3.706, 4.451, 19.827], [7.642, 7.747, 23.599], [5.975, 6.134, 18.0], [6.352, 3.401, 17.419], [1.02, 7.751, 22.14], [3.653, 7.75, 19.497], [2.392, 0.749, 23.61], [2.377, 9.39, 19.468], [1.12, 7.792, 20.064], [3.688, 5.998, 23.236], [9.644, 7.544, 16.872], [6.272, 4.25, 22.133], [2.252, 2.192, 14.199], [10.083, 7.751, 23.663], [4.839, 4.249, 23.66], [2.394, 7.751, 23.611], [2.915, 1.068, 16.819], [8.89, 7.544, 19.523], [8.931, 9.498, 23.231], [2.428, 6.002, 21.654], [10.401, 2.501, 21.842], [5.147, 9.501, 21.843], [9.165, 2.993, 19.463], [8.933, 2.5, 23.231], [1.648, 2.87, 16.083], [6.753, 2.146, 15.969], [4.834, 0.75, 23.662], [2.442, 2.616, 19.429], [7.641, 0.751, 23.596], [10.081, 0.75, 23.66], [9.908, 0.758, 17.442], [4.172, 9.922, 18.469], [7.644, 4.252, 23.608], [8.579, 5.205, 18.1], [6.264, 0.75, 22.13], [7.675, 2.508, 21.648], [7.672, 9.329, 19.495], [10.404, 6.002, 21.847], [10.086, 4.248, 23.662], [1.743, 0.761, 19.957], [1.018, 0.75, 22.138], [8.933, 5.998, 23.234], [1.282, 8.959, 17.855], [8.95, 9.968, 15.881], [6.267, 7.75, 22.13], [6.793, 0.67, 19.921], [2.43, 6.094, 19.504], [3.78, 8.374, 16.143], [6.364, 7.808, 20.027], [2.426, 2.496, 21.656], [7.429, 6.114, 19.477], [5.149, 2.501, 21.842], [7.344, 2.516, 19.299], [9.491, 9.854, 18.766], [3.008, 10.298, 14.911], [0.831, 4.387, 12.375], [1.574, 6.925, 15.966], [8.416, 5.4, 15.698], [2.324, 3.809, 13.501], [3.519, 6.115, 17.651], [0.768, 2.262, 18.06], [10.453, 4.014, 16.404], [9.505, 10.382, 13.069], [5.352, 2.905, 14.652], [3.824, 3.998, 12.656], [5.434, 0.689, 16.512], [10.256, 10.139, 14.703], [8.168, 8.439, 16.384], [2.865, 3.625, 17.53], [0.426, 1.026, 15.661], [2.145, 4.667, 14.999], [8.118, 1.571, 17.482], [10.384, 7.876, 18.518], [8.338, 2.102, 12.459]]}, "structure_after_r2SCAN": {"cell_angstrom": [10.5, 10.5, 29.0], "elements": "O O O O O O O O Si O Si O O O Si O Si O O Si O Si O O Si Si Si O O O Si O O O Si O Si O O O Si O O O O O O O O Si Si Si Si O Si O O O O Si O O Si O Si O Si O O O Si Si Hf O O Hf Hf O O O O Hf O O O O O Hf O Hf O O O O Hf O O Hf O Hf O Hf O O O O O O Hf O O O O Hf Hf Hf O Hf O O Hf O O O Hf O Hf O O O Hf Hf O O Hf O Hf O O O Hf O Hf O La O La La Al O O O O O O O Al Al O O O O Al La", "tags": "00101010110110110010100000011110010101010110100010100010111100111010101121212222121221211112112121121212221122221211212211212212212211211112121111111111111111111111", "positions_angstrom": [[5.346, 7.885, 5.656], [6.791, 5.822, 6.057], [5.75, 0.254, 10.111], [0.037, 2.566, 6.872], [6.969, 7.306, 15.014], [3.437, 4.273, 8.291], [6.33, 6.44, 12.11], [1.665, 0.792, 5.904], [3.677, 8.938, 11.29], [8.308, 0.025, 10.558], [1.586, 2.216, 6.666], [7.31, 5.083, 10.091], [10.4, 9.065, 10.898], [2.336, 8.826, 7.402], [7.229, 0.867, 9.658], [1.759, 3.477, 10.081], [7.77, 0.373, 6.505], [4.191, 5.452, 6.032], [8.601, 4.957, 12.374], [1.474, 7.513, 7.879], [5.153, 1.691, 12.346], [8.383, 5.905, 6.326], [7.542, 0.557, 8.1], [5.347, 9.317, 7.852], [9.937, 8.491, 6.116], [5.214, 8.133, 8.967], [2.143, 9.734, 6.041], [9.923, 4.698, 9.906], [5.046, 8.665, 12.157], [3.879, 8.331, 9.82], [9.035, 9.561, 11.605], [5.153, 6.782, 8.052], [8.458, 3.424, 8.191], [10.1, 2.288, 11.141], [2.932, 2.97, 9.106], [3.455, 0.045, 11.304], [5.375, 6.476, 6.455], [0.248, 6.076, 18.017], [8.534, 5.994, 7.951], [2.296, 8.27, 11.827], [9.028, 3.075, 6.693], [6.287, 3.934, 12.387], [0.123, 6.714, 11.7], [8.937, 9.77, 6.206], [10.018, 6.086, 14.194], [9.098, 7.178, 5.579], [3.725, 9.862, 5.6], [1.899, 6.135, 7.099], [7.236, 2.304, 10.31], [8.52, 4.809, 9.062], [6.441, 7.964, 11.623], [2.922, 4.879, 6.86], [5.168, 9.394, 6.224], [10.449, 7.977, 7.57], [3.776, 0.768, 17.5], [0.84, 8.941, 5.337], [6.447, 8.032, 9.996], [0.758, 9.002, 14.533], [7.91, 8.468, 12.063], [0.318, 3.614, 10.747], [6.382, 10.398, 5.791], [2.355, 1.893, 8.052], [0.961, 7.846, 10.949], [4.093, 2.299, 9.973], [4.935, 3.208, 13.006], [8.192, 1.866, 5.997], [4.64, 1.118, 10.91], [2.261, 3.598, 6.068], [1.454, 7.334, 9.495], [8.988, 4.465, 5.842], [10.104, 5.596, 12.714], [7.107, 5.12, 11.684], [3.051, 2.416, 23.006], [7.698, 2.62, 14.588], [1.762, 4.169, 23.376], [4.31, 7.798, 17.659], [0.385, 4.168, 21.907], [9.763, 9.418, 21.61], [7.043, 5.911, 21.416], [7.037, 9.413, 21.415], [3.86, 1.96, 18.618], [3.047, 9.416, 23.007], [6.358, 8.749, 17.415], [4.516, 5.917, 21.609], [4.201, 7.666, 23.428], [5.831, 4.2, 19.709], [1.789, 9.416, 21.424], [4.173, 4.359, 17.981], [0.615, 4.159, 19.74], [9.747, 4.185, 18.143], [3.13, 4.366, 19.642], [7.007, 7.664, 23.368], [5.441, 6.041, 17.766], [5.841, 3.292, 17.279], [0.384, 7.669, 21.908], [3.064, 7.674, 19.328], [1.756, 0.666, 23.378], [1.809, 9.314, 19.251], [0.518, 7.732, 19.834], [3.053, 5.916, 23.004], [9.061, 7.487, 16.679], [5.636, 4.167, 21.902], [1.926, 2.101, 14.053], [9.448, 7.668, 23.432], [4.203, 4.166, 23.429], [1.759, 7.669, 23.38], [2.378, 0.978, 16.671], [8.306, 7.458, 19.325], [8.296, 9.416, 22.999], [1.793, 5.92, 21.423], [9.765, 2.418, 21.61], [4.512, 9.418, 21.612], [8.588, 3.049, 19.319], [8.298, 2.417, 23.0], [1.16, 2.808, 15.896], [6.304, 2.053, 15.85], [4.199, 0.667, 23.431], [1.867, 2.54, 19.231], [7.006, 0.669, 23.364], [9.446, 0.667, 23.428], [9.436, 0.656, 17.28], [3.648, 9.849, 18.303], [7.009, 4.169, 23.377], [8.02, 5.15, 17.834], [5.629, 0.668, 21.899], [7.04, 2.425, 21.416], [7.101, 9.256, 19.277], [9.768, 5.919, 21.615], [9.45, 4.165, 23.43], [1.134, 0.677, 19.711], [0.382, 0.668, 21.906], [8.297, 5.915, 23.002], [0.72, 8.891, 17.632], [8.488, 9.921, 15.692], [5.632, 7.668, 21.898], [6.225, 0.589, 19.69], [1.857, 6.006, 19.303], [3.319, 8.294, 15.989], [5.766, 7.729, 19.76], [1.791, 2.414, 21.424], [6.874, 6.024, 19.242], [4.513, 2.418, 21.611], [6.805, 2.457, 19.138], [8.944, 9.743, 18.578], [2.636, 10.229, 14.738], [0.659, 4.334, 12.298], [1.176, 6.876, 15.847], [7.976, 5.447, 15.456], [2.127, 3.718, 13.406], [2.982, 6.04, 17.492], [0.193, 2.224, 17.87], [9.971, 3.978, 16.169], [9.32, 10.409, 12.957], [5.009, 3.056, 14.59], [3.594, 3.911, 12.5], [4.888, 0.651, 16.309], [9.88, 10.071, 14.608], [7.633, 8.416, 16.155], [2.325, 3.544, 17.362], [-0.049, 0.999, 15.5], [1.793, 4.576, 14.861], [7.657, 1.492, 17.359], [9.799, 7.821, 18.319], [8.238, 2.088, 12.426]]}, "run_times": ["melt and quench of 2 cells with the learned potential PET-MAD, 64 runs (164 atoms): 2,289 to 4,539 s each on 4 vCPUs (AMD EPYC, Intel Xeon).", "r²SCAN relaxation, 128 runs (164 atoms): 127 to 995 s each on 16 vCPUs (AMD EPYC, Intel Xeon).", "HSE06 single point, 4 runs (164 atoms): 463 to 758 s each on 16 vCPUs (AMD EPYC)."]}